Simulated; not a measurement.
{"formula": "NaSbO2", "space_group": "C2/c", "property": "band gap", "method": {"name": "HSE06, without phonons or spin–orbit coupling, but for the values that name the coupling", "program": "dft", "known_error": "In our tests on 31 oxides and halides of Zn, Cd, Ga, In, Ge, Sn or Sb, HSE06's gap was nearly always narrower than the measured one, by 0.55 eV on average."}, "notes": ["HSE06's band edges were sought on its k-mesh, at points where the ground state's bands lie at or near their edges, and where its own levels pointed to a narrower gap. So a place that symmetry doesn't fix is usually taken from those bands, and is only rough.", "The change that spin–orbit coupling makes to the gap is from HSE06 made self-consistent with it.", "Coordinates of k are in the reciprocal axes of the conventional cell."], "caution": "The crystal's structure or ground state is in some doubt; see the notes after the results.", "structure": {"cell": {"a": 7.509, "b": 7.605, "c": 5.545, "beta": 128.62}, "sites": [["Na", "4e", 0, 0.1189, 0.25], ["Sb", "4e", 0, 0.6105, 0.25], ["O", "8f", 0.2003, 0.4445, 0.2457]], "relaxed_in": "r²SCAN", "starting_structure": "a calculated one from the Open Quantum Materials Database"}, "values": {"band_gap_eV": 2.33, "gap_type": "indirect", "valence_top_at": "near k = (0, 0.8, 0)", "conduction_bottom_at": "zone-boundary point k = (0, 1, 0)", "least_direct_gap_eV": 2.38, "least_direct_gap_at": "zone-boundary point k = (0, 1, 0)", "band_gap_with_spin_orbit_eV": 2.33, "least_direct_gap_with_spin_orbit_eV": 2.39}, "ground_state": {"method": "r²SCAN", "program": "dft", "energy_above_hull_meV_per_atom": 13, "band_gap_eV": 1.79, "band_gap_with_spin_orbit_eV": 1.79, "magnetic_order": "none"}, "notes_on_the_results": {"notes": ["At their nearest, the two edges' k-points lie 0.17 Å⁻¹ apart.", "The remaining notes are on the crystal's structure and ground state.", "Learned potentials relaxed some other structures of this formula and put them higher, and DFT didn't calculate them, so one may still be lower."]}, "run_times": {"this_property": ["HSE06 single point with band energies, 2 runs (8 atoms, bands at 2 k-points): 6 s (3×3×3 k-mesh) and 14 s (75 k-points) on 16 vCPUs (Intel Xeon).", "HSE06+SOC single point with band energies (8 atoms, 3×3×3 k-mesh, bands at 2 k-points): 38 s on 16 vCPUs (Intel Xeon).", "Together these used 15 vCPU-minutes."]}}